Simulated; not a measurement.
{"formula": "CuBS2", "space_group": "I-42d", "property": "core-level binding energy in X-ray photoemission", "of": {"line": "S 2p3/2"}, "method": {"name": "HSE06 without the valence electrons' spin–orbit coupling, with a core electron taken out of one atom in a supercell of 64 atoms, and the valence electrons relaxed (ΔSCF)", "program": "dft", "known_error": "In our tests without moments, this calculation in HSE06 missed 25 measured lines of B to Ti by 0.45 eV on average, mostly on the low side."}, "notes": ["The hole leaves the supercell charged. The DFT code adds 0.28 eV for its periodic images, with the electrons' permittivity of 7.6 to 7.9 that it gives in r²SCAN.", "Counted from the valence band's top, an energy tells as much of that top as of the atom's charge, and a spectrum that is counted from the Fermi level would lie higher.", "The energies are the calculation's own, with no measured line to set their scale. In the supercell, the DFT code's search for a lower state of the electrons was off. Satellites, vibrations and surfaces are left out.", "The remaining notes are on the crystal's structure and ground state.", "r²SCAN puts Cu's and Ag's filled d levels too high, so such a compound's gap is typically 0.6 to 1.1 eV too narrow, and can close."], "values": {"binding_energy_from_the_valence_band_top_eV": 162.0, "counted_from": "the valence band's top"}, "structure": {"cell": {"a": 4.988, "c": 9.042}, "sites": [["Cu", "4a", 0, 0, 0], ["B", "4b", 0, 0, 0.5], ["S", "8d", 0.303, 0.25, 0.125]], "relaxed_in": "r²SCAN", "starting_structure": "a calculated one from the Materials Project"}, "ground_state": {"method": "r²SCAN", "program": "dft", "energy_above_hull_meV_per_atom": 0, "magnetic_order": "none"}, "notes_on_the_results": {"notes": ["The same calculation in plain r²SCAN gives 164.65 eV. Part of that difference is the core's own, and alike in all of the element's crystals."]}, "run_times": {"this_property": ["HSE06 single point (8 atoms, 128 k-points): 16 s on 16 vCPUs (AMD EPYC).", "r²SCAN DFPT permittivity and Born charges with their ground state (8 atoms, 200 k-points, further k-points of its own for the field's response): 10 s on 16 vCPUs (AMD EPYC).", "pydefect, image-charge correction: 2 s on 4 vCPUs (AMD EPYC).", "HSE06 ΔSCF core-level binding energy from a ground state and a spin-polarised core-hole run (64 atoms, 16 k-points): 41 min on 32 vCPUs (AMD EPYC).", "r²SCAN single point (8 atoms, 128 k-points): 5 s on 4 vCPUs (AMD EPYC).", "r²SCAN ΔSCF core-level binding energy from a ground state and a spin-polarised core-hole run (64 atoms, 16 k-points): 73 s on 16 vCPUs (AMD EPYC).", "Together these used 22 vCPU-hours."]}}